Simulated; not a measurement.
{"formula": "Y4Ga2N", "space_group": "I4/mmm", "property": "optical response and colour of a metal", "method": {"name": "r²SCAN", "program": "dft", "known_error": "In our tests on 21 metals, its reflectance near 633 nm missed the measured one by 4 percentage points in the median, but by 19 to 28 in copper, TiN and AuAl₂, and in an earlier test by 38 in VN."}, "notes": ["The spectrum is that of independent particles, without local fields or spin–orbit coupling. The free electrons' damping isn't calculated, but taken as 0.1 eV. The transitions between bands are smeared by 0.1 eV, and their lifetimes, which would smooth peaks and dips, are left out.", "A reflectance is a flat surface's at normal incidence, and the colour is that of its mirror reflection in daylight. They and ε are means over polarisations. The film is free-standing and has that mean ε, and the sunlight is AM1.5G. The sphere is far smaller than the wavelength, and a value for a range is a mean over photon energy.", "The lowest plasmon is taken as the first energy at which ε₁ rises through zero with an ε₂ under 2, or under 5 if that zero is sharp. The strongest peak of energy loss can lie far higher. Over 8 eV ε₁ often grazes zero, so the plasmon can be many eV wide, and another zero could have counted. Its energy hasn't been tested against measurement."], "values": {"unscreened_plasma_energy_of_free_electrons_eV": 2.22, "least_unscreened_plasma_energy_over_polarisations_eV": 1.99, "polarisation_of_plasmon_and_onset": "across c", "lowest_plasmon_eV": 12.69, "interband_onset_eV": null, "reflectance_percent": {"450 nm": 40, "550 nm": 44, "633 nm": 47, "650 nm": 50}, "permittivity_at_633_nm": {"ε1": -0.78, "ε2": 13}, "interband_ε2": {"0.5 eV": 5.9, "0.75 eV": 17, "1 eV": 25, "1.25 eV": 32, "1.5 eV": 25, "2 eV": 12, "3 eV": 11, "5 eV": 7.3}, "plasmonic_quality_−ε1/ε2_at_633_nm": 0.06, "colour_CIELAB": {"L*": 72, "a*": -1, "b*": 3, "C*": 3}, "sunlight_absorbed_by_an_opaque_piece_percent": 50, "daylight_through_a_10_nm_film_percent": 35, "width_of_hyperbolic_range_eV": 0.0, "absorption_of_a_small_sphere_in_water_um2_per_um3": {"400 to 700 nm": 19, "700 to 1350 nm": 4.8}, "mean_interband_ε2_from_800_to_2500_nm": 23}, "structure": {"cell": {"a": 4.64, "c": 15.15}, "sites": [["Y", "4c", 0, 0.5, 0], ["Y", "4e", 0, 0, 0.1705], ["Ga", "4e", 0, 0, 0.3662], ["N", "2a", 0, 0, 0]], "relaxed_in": "r²SCAN", "starting_structure": "a calculated one from the Alexandria database"}, "ground_state": {"method": "r²SCAN", "program": "dft", "energy_above_hull_meV_per_atom": 83, "magnetic_order": "none"}, "notes_on_the_results": {"notes": ["The free electrons' plasma energy is 2.22 eV (2.3 across c and 2.0 along c). The plasmon is given for light polarised across c, where the crystal conducts best. That polarisation's ε₁ first rises through zero at 0.41 eV, but with an ε₂ of 10 that is too damped to count as a plasmon. The lowest zero that is sharp, or has little loss, is the plasmon at 12.69 eV.", "Up to 8 eV, the mean ε₂ of the transitions between bands has a local peak of 32 at 1.2 eV. For light polarised across c, the ε₂ of the transitions between bands is already over 1 at 0.3 eV, the lowest energy that is looked at, so no onset is given. A clear window, in which it stays under 1 just above the plasmon, is looked for only where the plasmon lies under 5 eV.", "At 633 nm, depending on the polarisation, it reflects 46% across c and 50% along c, a contrast of 4 points.", "Between 0.5 and 5 eV, a small sphere of it in water absorbs with its most prominent peak at 4.56 eV, where its cross-section for each volume is 66 μm² per μm³ and ε is −1.6 + 6.6i for the polarisation that absorbs most. The sphere's plasmon needs ε₁ near −3.5 and a small ε₂.", "From 4.51 eV to 5.31 eV, ε₁ is negative for one polarisation and positive for another, and that is the widest of several such stretches. But to count as hyperbolic it has to be larger in size than ε₂ in both, and no such range is 0.05 eV wide. Within that stretch it comes nearest at 5.09 eV, where ε is −1.8 + 7.2i across c and 2.0 + 7.8i along c."]}, "run_times": {"this_property": ["r²SCAN single point with independent-particle optics (7 atoms, 400 k-points, 67 empty bands): 8.5 min on 4 vCPUs (AMD EPYC)."]}}